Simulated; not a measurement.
{"series": "on bare TiN(100): M(NEtMe)₄ dissociates at its bond to NEtMe", "what_changes": "the central atom M", "about": "These values are gathered from the members' own records, and the series may have further members that aren't given here. A pair of members is compared in the methods that have both. The methods disagree on it if two put it in opposite orders, each by more than any stated margin, and it's otherwise too close to tell if one is within that margin. Signs are counted likewise. A percentage is null where the mean size is within the margin. Agreement between methods doesn't show that they're right.", "quantities": [{"quantity": "the adsorption energy, in eV", "methods_and_checks": ["Plane-wave PAW DFT on slabs in the DFT code, with no zero-point terms. A learned potential proposed the structures, r²SCAN+rVV10 converged them, and any other method is a single point on those. This sort of step missed our check against measurements. Against 10 barriers from the gas to the dissociation of H₂, CH₄ and NH₃ on elemental metals, derived from experiments, r²SCAN+rVV10 was off by 0.34 eV on average (55% of their mean size), and too low in 9. Of 24 differences over 0.3 eV between those cases, r²SCAN+rVV10 had the right sign in 24, and was off by 0.26 eV (35%) on average. Most of the references are for a rigid face, where ours relaxes. That of H₂ on Ru is on the way in from the gas, where ours is a later saddle. No precursor was checked. RPBE has no dispersion term, so can put a state that dispersion binds, as it does a large adsorbed molecule, far too high. The methods' agreement is therefore also counted without it."], "members": [{"member": "Hf", "note": "Its own record lists a doubt. The program warned of one of its states in RPBE.", "r²SCAN+rVV10": -2.83, "rev-vdW-DF2": -2.3, "RPBE": 1.32}, {"member": "Zr", "note": "Its own record lists a doubt. Its path starts with one bond already parted, for which no saddle was located.", "r²SCAN+rVV10": -3.03, "rev-vdW-DF2": -2.48, "RPBE": 1.28}], "agreement": {"margin": 0.03, "all methods but RPBE": {"on_each_member's_sign": {"agree": 2, "disagree": 0}, "on_each_pair's_order": {"agree": 1, "disagree": 0}}, "all methods": {"on_each_member's_sign": {"agree": 0, "disagree": 2}, "on_each_pair's_order": {"agree": 1, "disagree": 0}}, "rev-vdW-DF2 against r²SCAN+rVV10": {"on_each_member's_sign": {"agree": 2, "disagree": 0}, "on_each_pair's_order": {"agree": 1, "disagree": 0}, "mean_difference": 0.54, "mean_absolute_difference_as_percent_of_the_mean_size": 18.4, "mean_absolute_difference_in_changes_between_members_as_percent_of_their_mean_size": 10.0}, "RPBE against r²SCAN+rVV10": {"on_each_member's_sign": {"agree": 0, "disagree": 2}, "on_each_pair's_order": {"agree": 1, "disagree": 0}, "mean_difference": 4.23, "mean_absolute_difference_as_percent_of_the_mean_size": 144.4, "mean_absolute_difference_in_changes_between_members_as_percent_of_their_mean_size": 80.0}}}, {"quantity": "the reaction energy, in eV", "methods_and_checks": ["Plane-wave PAW DFT on slabs in the DFT code, with no zero-point terms. A learned potential proposed the structures, r²SCAN+rVV10 converged them, and any other method is a single point on those. This sort of step missed our check against measurements. Against 10 barriers from the gas to the dissociation of H₂, CH₄ and NH₃ on elemental metals, derived from experiments, r²SCAN+rVV10 was off by 0.34 eV on average (55% of their mean size), and too low in 9. Of 24 differences over 0.3 eV between those cases, r²SCAN+rVV10 had the right sign in 24, and was off by 0.26 eV (35%) on average. Most of the references are for a rigid face, where ours relaxes. That of H₂ on Ru is on the way in from the gas, where ours is a later saddle. No precursor was checked. RPBE has no dispersion term, so can put a state that dispersion binds, as it does a large adsorbed molecule, far too high. The methods' agreement is therefore also counted without it."], "members": [{"member": "Hf", "note": "Its own record lists a doubt.", "r²SCAN+rVV10": -2.64, "rev-vdW-DF2": -2.14, "RPBE": 1.43}, {"member": "Zr", "note": "Its own record lists a doubt.", "r²SCAN+rVV10": -2.78, "rev-vdW-DF2": -2.31, "RPBE": 1.2}], "agreement": {"margin": 0.03, "all methods but RPBE": {"on_each_member's_sign": {"agree": 2, "disagree": 0}, "on_each_pair's_order": {"agree": 1, "disagree": 0}}, "all methods": {"on_each_member's_sign": {"agree": 0, "disagree": 2}, "on_each_pair's_order": {"agree": 1, "disagree": 0}}, "rev-vdW-DF2 against r²SCAN+rVV10": {"on_each_member's_sign": {"agree": 2, "disagree": 0}, "on_each_pair's_order": {"agree": 1, "disagree": 0}, "mean_difference": 0.485, "mean_absolute_difference_as_percent_of_the_mean_size": 17.9, "mean_absolute_difference_in_changes_between_members_as_percent_of_their_mean_size": 21.4}, "RPBE against r²SCAN+rVV10": {"on_each_member's_sign": {"agree": 0, "disagree": 2}, "on_each_pair's_order": {"agree": 1, "disagree": 0}, "mean_difference": 4.03, "mean_absolute_difference_as_percent_of_the_mean_size": 148.5, "mean_absolute_difference_in_changes_between_members_as_percent_of_their_mean_size": 64.3}}}]}